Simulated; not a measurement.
{"formula": "Ag2(NO3)Cl", "space_group": "Pnma", "property": "band gap", "method": {"name": "HSE06, without phonons or spin–orbit coupling, but for the values that name the coupling", "program": "dft", "known_error": "In our tests on 80 compounds of Cu or Ag, HSE06 missed the measured gap by 0.35 eV on average, and was usually too narrow."}, "notes": ["HSE06's band edges were sought on its k-mesh, at points where the ground state's bands lie at or near their edges, and where its own levels pointed to a narrower gap. So a place that symmetry doesn't fix is usually taken from those bands, and is only rough.", "Coordinates of k are in the reciprocal axes of the conventional cell."], "structure": {"cell": {"a": 6.508, "b": 5.068, "c": 12.649}, "sites": [["Ag", "4c", 0.1423, 0.25, 0.2495], ["Ag", "4c", 0.2429, 0.25, 0.969], ["N", "4c", 0.1476, 0.25, 0.6478], ["Cl", "4c", 0.3932, 0.25, 0.4113], ["O", "4c", 0.2968, 0.25, 0.7101], ["O", "8d", 0.0709, 0.036, 0.6165]], "relaxed_in": "r²SCAN", "starting_structure": "a measured one from the Crystallography Open Database"}, "values": {"band_gap_eV": 3.25, "gap_type": "indirect", "valence_top_at": "near k = (0, 0.43, 0)", "conduction_bottom_at": "near k = (0.4, 0, 0)", "least_direct_gap_eV": 3.65, "least_direct_gap_at": "Γ", "band_gap_with_spin_orbit_eV": 3.22}, "ground_state": {"method": "r²SCAN", "program": "dft", "energy_above_hull_meV_per_atom": 1, "band_gap_eV": 2.11, "magnetic_order": "none"}, "notes_on_the_results": {"notes": ["The gap with spin–orbit coupling is HSE06's, less the 0.03 eV that the coupling takes from the gap in r²SCAN on this structure."]}, "run_times": {"this_property": ["HSE06 single point with band energies (28 atoms, 30 k-points, bands at 9 k-points): 88 s on 16 vCPUs (AMD EPYC).", "r²SCAN+SOC single point with band energies (28 atoms, 24 k-points, with a search for the band edges over many further k-points): 27 s on 16 vCPUs (AMD EPYC).", "Together these used 31 vCPU-minutes.", "Of these, the runs added for a study of the band edges with spin–orbit coupling (methods run: r²SCAN+SOC) used 7.2 vCPU-minutes.", "A calculation may also rest on runs that weren't added for it."]}}